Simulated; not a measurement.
{"formula": "Fe3Rh4Ir2", "space_group": "C2/m", "property": "band gap", "method": {"name": "HSE06, without phonons or spin–orbit coupling", "program": "dft", "known_error": "In our tests HSE06 closed several narrow gaps, of up to 0.3 eV, and an optical one of 0.75 eV. A zero can also be false where the real crystal has a lower symmetry."}, "notes": ["The remaining notes are on the crystal's structure and ground state.", "r²SCAN puts the magnetic metals Cr, Fe and Co too low in energy beside many of their compounds, so one that has been made can seem unstable, most of all where that element is among its competing phases.", "r²SCAN can give a metal moments that are too large, or that the real one lacks, and can choose the wrong order."], "structure": {"cell": {"a": 13.671, "b": 2.705, "c": 7.831, "beta": 123.39}, "sites": [["Fe", "2a", 0, 0, 0], ["Fe", "4i", 0.1131, 0, 0.6694], ["Rh", "4i", 0.2235, 0, 0.3338], ["Rh", "4i", 0.446, 0, 0.6602], ["Ir", "4i", 0.3358, 0, 0.0039]], "relaxed_in": "r²SCAN", "starting_structure": "a calculated one from the Alexandria database"}, "values": {"band_gap_eV": 0.0}, "ground_state": {"method": "r²SCAN", "program": "dft", "energy_above_hull_meV_per_atom": 84, "band_gap_eV": 0.0, "band_gap_with_spin_orbit_eV": 0.0, "magnetic_order": "antiferromagnetic"}, "repeats": [{"of": "relaxation and ground state", "report": ["It gave no result. It was stopped before it finished."], "run_times": {"this_calculation": ["The learned potential PET-OMat, finite-difference Hessian to precondition DFT's relaxation, 3 runs: from 9 s (9 atoms) to 11 s (18 atoms) on 4 vCPUs, summing to 31 s."]}}], "run_times": {"this_property": ["HSE06 single point with band energies (18 atoms, 80 k-points, bands at 10 k-points, spin-polarised): 96 s on 32 vCPUs (AMD EPYC).", "HSE06 single point (18 atoms, 80 k-points, spin-polarised): 92 s on 16 vCPUs (AMD EPYC).", "Together these used 76 vCPU-minutes."]}}